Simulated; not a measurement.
{"property": "migration barrier of a dopant or an impurity", "host": "In2O3", "host_structure": "bixbyite", "guest": "Br", "defect": "interstitial Br", "charge": -1, "unpaired_electrons": 0, "choice_of_charge": "A rough first look in r²SCAN tried the charges +1 and −1. This one was taken as the usual ion. It needn't be the stable one at a given Fermi level.", "definition": "The highest point of the lowest path that was found on which the guest can travel without end in at least one direction, counted from the defect's lowest form (a form is a relaxed local minimum), at a fixed charge and spin. As for diffusion in equilibrium, the path needn't pass through that form, though a guest that starts there has to get out of it first. The guest may take a host atom's site while that atom stays beside it (within 3.3 Å for the lowest form, unless the path has a lower one, and about 4.7 Å on the way, or 0.3 Å more in the larger cell). It leaves out the energy to form the defect, and any trapping at others.", "method": "Plane-wave PAW DFT in our DFT code, on the host's r²SCAN lattice, with the supercell fixed and all atoms free. Forms were relaxed from many starts and joined by climbing-image elastic bands, in r²SCAN at 420 eV, in 80 sites with one mean-value k-point. The search then went on from its low forms and hops in 320 sites with one mean-value k-point. In all it took 135 relaxations and 71 bands in r²SCAN. r²SCAN's barrier is from single points on the deciding structures, at 520 eV with 2×2×2 k-points. HSE06's adds to each of those the change from r²SCAN to HSE06 in the 80-site cell, where both relaxed the forms and the bands. HSE06 had no search of its own. The barrier has no spin polarisation. Single points at 420 eV, with the searches' k-points, then tested the lowest form and the highest saddle against r²SCAN's triplet and, if that lay under 2.5 eV above, against a start with opposite spins. Warnings about magnetism can come from those. A charged cell has a uniform background, and no correction, which would nearly cancel in a barrier. There is no zero-point, thermal, spin–orbit or added dispersion term.", "known_errors": "Against measured barriers of interstitials, r²SCAN missed 13 in covalent semiconductors, mostly silicon, by 0.11 eV on average (at worst 0.75 too low); 5 of H, Li and He in TiO₂, SnO₂ and In₂O₃ by 0.42 eV on average (at worst 1.15 too low); and 10 loosely measured ones, most in nitrides, by 0.43 eV on average (at worst 1.15 too low). HSE06 did about as well. None was of a halogen or in HfO₂, ZrO₂ or Al₂O₃, and a measured barrier can include trapping or be along a harder direction. The search can miss a lower form or path. A second one, with other random starts and twice the effort, moved 3 of 97 barriers by over 0.1 eV. VASP, on the same structures, came within 0.02 eV of 18 r²SCAN barriers of closed-shell defects in hosts with a gap, on average, and 0.11 at worst.", "doubts": ["Some of these results are doubtful; see the notes after them."], "migration_barrier_eV": {"r2SCAN": 1.73, "HSE06": 1.89}, "r2SCAN_barrier_is_for_travel": "in all three dimensions", "directions": {"about": "These are r²SCAN's as relaxed, and those by extent count from form A. Directions and planes are in the conventional cell, and stand for their equivalents, which together may span more dimensions than one path does. All but the lowest had a lighter search, and so are upper bounds.", "r2SCAN_barriers_by_extent_of_travel_eV": {"in all three dimensions": 1.73}}, "path": {"about": "Structures and energies here are r²SCAN's as relaxed, before the final single points, and energies count from form A. A letter stands for all of a form's copies by symmetry, and a hop may be taken either way. Up to five of the lowest forms are listed, with those on the path. Other atoms than those named may lie well off their sites.", "forms": {"A": {"r2SCAN_energy_eV": 0.0, "is": "Br between the sites. Nearest to the guest are 3 In at 2.54 Å, 3 O at 2.68 Å, 6 O at 2.95 to 3.07 Å and 1 In at 3.05 Å."}, "B": {"r2SCAN_energy_eV": 0.32, "is": "Br 0.9 Å from a site of O, with a displaced O atom 2.8 Å from it. Nearest to the guest are 3 In at 2.44 to 2.67 Å and 7 O at 2.79 to 3.01 Å."}, "C": {"r2SCAN_energy_eV": 0.41, "is": "Br 0.8 Å from a site of O, with a displaced O atom 2.8 Å from it. Nearest to the guest are 4 In at 2.47 to 2.86 Å and 7 O at 2.82 to 3.05 Å."}, "D": {"r2SCAN_energy_eV": 0.57, "is": "Br between the sites. Nearest to the guest are 1 In at 2.46 Å, 6 O at 2.79 to 2.90 Å and 3 In at 2.80 to 2.81 Å."}, "E": {"r2SCAN_energy_eV": 0.58, "is": "Br between the sites. Nearest to the guest are 3 In at 2.48 to 2.68 Å, 6 O at 2.65 to 3.02 Å and 1 In at 3.01 Å."}}, "hops": [{"hop": 1, "between": ["A", "C"], "largest_moves": "O by 1.9 Å and Br by 1.3 Å", "r2SCAN_energies_along_it_eV": [0.0, 0.26, 0.94, 0.75, 0.52, 0.45, 0.41]}, {"hop": 2, "between": ["B", "C"], "largest_moves": "O by 2.5 Å, O by 2.4 Å and Br by 1.6 Å", "r2SCAN_energies_along_it_eV": [0.32, 0.5, 1.03, 1.45, 1.73, 1.37, 1.03, 0.74, 0.65, 0.55, 0.41], "is_the_highest": true}, {"hop": 3, "between": ["E", "B"], "largest_moves": "O by 1.5 Å and Br by 1.0 Å", "r2SCAN_energies_along_it_eV": [0.58, 0.71, 0.55, 0.4, 0.32]}, {"hop": 4, "between": ["E", "B"], "largest_moves": "O by 1.7 Å and Br by 1.2 Å", "r2SCAN_energies_along_it_eV": [0.58, 0.59, 0.59, 0.58, 0.71, 0.46, 0.32]}], "a_sequence_of_hops_that_repeats": [1, 2, 3, 4, 2, 1], "at_the_highest_saddle": "Nearest to the guest are 4 In at 2.52 to 2.72 Å and 7 O at 2.75 to 3.09 Å."}, "r2SCAN_as_relaxed_by_sites_in_the_supercell_eV": {"80": 1.72, "320": 1.73, "80, for the larger cell's form and saddle": 1.73}, "structures": {"about": "The cells are the host's r²SCAN ones. The atoms are those within 4.5 Å of the guest, in Å from it, as r²SCAN relaxed them. The saddle needn't lie beside the lowest form.", "space_group": "Ia-3 (206)", "conventional_cell_ang": [[10.157, 0.0, 0.0], [0.0, 10.157, 0.0], [0.0, 0.0, 10.157]], "supercell_ang": [[-10.157, 10.157, 10.157], [10.157, -10.157, 10.157], [10.157, 10.157, -10.157]], "lowest_form": ["Br 0.00 0.00 0.00", "In 0.94 -2.09 -1.10", "In -2.09 1.10 -0.94", "In 1.10 0.94 2.09", "O 2.33 -1.31 0.23", "O -1.31 -0.23 -2.33", "O -0.23 2.33 1.31", "O -2.90 -0.46 0.35", "O -0.35 -2.90 0.46", "O -0.46 -0.35 2.90", "In -1.76 -1.76 1.76", "O 1.86 -0.48 -2.38", "O -0.48 2.39 -1.86", "O 2.39 1.86 0.48", "In 0.32 0.71 -3.28", "In 3.28 0.32 -0.71", "In 0.71 3.28 -0.31", "O -0.42 -3.22 -2.33", "O -3.22 2.34 0.43", "O 2.34 -0.42 3.22", "In -1.85 -1.86 -3.39", "In -1.86 3.39 1.85", "In 3.39 -1.85 1.86", "In -1.80 -4.02 -0.74", "In -4.02 0.74 1.80", "In 0.74 -1.80 4.02"], "highest_saddle": ["Br 0.00 0.00 0.00", "In -1.93 0.69 1.46", "In 1.14 0.79 -2.11", "In 0.65 -2.10 1.40", "In -1.69 -1.58 -1.43", "O 2.64 0.34 -0.70", "O -0.72 -0.71 2.69", "O 1.24 2.55 -0.86", "O -0.28 -0.76 -2.94", "O -2.99 -0.76 0.22", "O -0.67 -3.01 -0.21", "O -0.40 2.12 2.22", "O 2.10 -0.84 2.26", "O -2.61 2.02 -0.19", "O -0.73 2.03 -2.66", "In 0.88 0.68 3.36", "In 1.16 3.24 1.10", "O 2.12 -2.99 0.21", "In 3.49 0.54 1.12", "O 2.42 1.97 2.41", "O 2.58 -0.78 -2.91", "O -3.07 -0.33 -2.57", "In -1.52 3.51 -1.33", "In 3.38 -1.97 -1.35", "In -4.16 0.69 -1.02", "In -1.65 0.65 -3.96", "O -0.28 -3.54 2.59", "O -0.35 4.46 0.26"]}, "notes_on_the_results": {"doubts": ["In r²SCAN a form with the displaced host atom further from the guest, or the host further rearranged, lies up to 0.3 eV below the lowest compact form. It isn't the zero here, so the barrier may be too low by that much, or the defect may break up before it travels."]}, "warnings_in_any_run_including_those_set_aside": {"cutoff_below_recommended": "The cutoff of 420 eV is below the recommended 500 eV.", "neb_end_point": "The first end point is at least 0.003 eV higher than another geometry on the same side of the energy maximum, so the barrier from this end point is underestimated.", "lost_moment": "An atom or the cell lost its initial magnetic moment."}, "run_times": ["a first look at one charge, with several r²SCAN relaxations side by side, in our DFT code (81 atoms): 142 s on 16 vCPUs (AMD EPYC).", "a stretch of the search, which is many r²SCAN relaxations and elastic bands, in our DFT code, 2 runs (81 atoms): 143 to 4,366 s each on 16 vCPUs (AMD EPYC).", "r²SCAN single point, in our DFT code, 2 runs (81 atoms): 22 to 26 s each on 16 vCPUs (AMD EPYC).", "a stretch of the search, which is many r²SCAN relaxations and elastic bands, in our DFT code, 3 runs (321 atoms): 1,822 to 6,189 s each on 32 vCPUs (AMD EPYC).", "r²SCAN single point, at the higher cutoff and on the finer mesh, in our DFT code, 2 runs (321 atoms): 589 to 786 s each on 16 vCPUs (AMD EPYC).", "relaxations in r²SCAN and then in HSE06, in our DFT code (81 atoms): 88 s on 16 vCPUs (AMD EPYC).", "elastic bands in r²SCAN and then in HSE06, with their ends' relaxations, in our DFT code (81 atoms): 344 s on 16 vCPUs (AMD EPYC).", "HSE06 single point, in our DFT code (81 atoms): 55 s on 16 vCPUs (AMD EPYC).", "r²SCAN single points that test a closed shell against spin-polarised states, in our DFT code (321 atoms): 649 s on 32 vCPUs (AMD EPYC).", "r²SCAN and HSE06 single points that test a closed shell against spin-polarised states, in our DFT code, 2 runs (81 atoms): 317 to 368 s each on 16 vCPUs (AMD EPYC)."]}